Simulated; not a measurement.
{"formula": "Y3O2F5", "space_group": "Pnma", "property": "lattice thermal conductivity", "of": {"temperature_K": 600}, "method": {"name": "the phonons' Boltzmann equation with three-phonon, four-phonon and isotope scattering, and wave-like tunnelling between branches, on forces from r²SCAN", "program": "The DFT code, phono3py 4.13 and FourPhonon 1.3, with our own scripts for the force constants", "known_error": "In our test of r²SCAN near 300 K on 7 crystals with such strongly damped phonons, it was typically a factor of 1.4 from the measured value, and mostly too low."}, "notes": ["The crystal is taken as perfectly ordered, and any mixing of its elements on one kind of site, as in a solid solution, would usually lower the conductivity, and greatly if their masses differ widely.", "The conductivity is a mean over directions, for the perfect lattice as it is at 0 K, whether or not that survives to this temperature.", "The force constants were fitted to the forces in 36 randomly displaced supercells, with Born charges found by perturbation theory with r²SCAN.", "The strongest bonds set the cubic forces' share, which says little of a loosely held atom.", "The carriers' medians are weighted by the heat that each mode carries, and that of the free path needn't be the product of the other two. These medians follow whichever modes still carry the heat, so more scattering can raise them.", "Branches are counted from the lowest at each wavevector.", "The phonons' mesh has 105 wavevectors, and a listed mode's share of the heat is that of all its equivalent wavevectors together. The modes nearest Γ also stand for the longer waves that the mesh misses, so their shares, and those of the lowest frequencies, depend on the mesh. The four-phonon rates are sampled at random, so the lifetime and share of a mode that is scattered mostly that way can be far off.", "Tunnelling between branches is in the conductivity, and is left out of the shares of the heat and of the medians.", "An element's sites are numbered in the order in which the structure lists them.", "Wavevectors q are in the reciprocal axes of the conventional cell.", "The remaining notes are on the crystal's structure and ground state.", "The gap of a halide in r²SCAN is typically 25 to 35% too narrow, by our tests."], "caution": "Some of these results are doubtful; see the notes after them.", "values": {"conductivity_W_per_m_K": 1.7, "conductivity_by_axis_W_per_m_K": {"a": 2.2, "b": 1.4, "c": 1.7}, "isotopically_pure_conductivity_W_per_m_K": 1.7, "conductivity_in_100_nm_grains_W_per_m_K": 1.6, "conductivity_by_axis_within_one_100_nm_grain_W_per_m_K": {"a": 2.0, "b": 1.3, "c": 1.6}, "frequency_below_which_heat_is_carried_in_100_nm_grains_cm-1": {"50%": 76, "90%": 213}, "percent_of_heat_by_the_lowest_three_branches_in_100_nm_grains": 41, "lattice_thermal_diffusivity_mm2_per_s": 0.57, "isochoric_heat_capacity_MJ_per_m3_K": 3.05, "heat_carriers": {"median_free_path_nm": 5.6, "median_speed_km_per_s": 2.8, "median_lifetime_ps": 1.9, "percent_of_heat_capacity_that_carries_half_the_heat": 0.68}, "frequency_below_which_heat_is_carried_cm-1": {"50%": 72, "90%": 201}, "percent_of_heat_by_frequency_cm-1": {"0 to 50": 40, "50 to 100": 29, "100 to 150": 12, "150 to 200": 9, "200 to 250": 3, "250 to 300": 2, "300 to 350": 1, "over 350": 4}, "percent_of_heat_by_branch": {"1": 15, "2": 23, "3": 8, "4": 4, "5": 9, "6": 3, "7 to 120": 38}, "modes_that_carry_the_most_heat": [{"branch": 2, "at": "q = (1/5, 0, 1/7)", "equivalent_wavevectors": 4, "frequency_cm-1": 47, "speed_km_per_s": 3.1, "lifetime_ps": 9.7, "percent_of_heat": 5.3}, {"branch": 3, "at": "q = (0, 0, 1/7)", "equivalent_wavevectors": 2, "frequency_cm-1": 50, "speed_km_per_s": 5.0, "lifetime_ps": 6.4, "percent_of_heat": 4.5}, {"branch": 5, "at": "q = (1/5, 0, 0)", "equivalent_wavevectors": 2, "frequency_cm-1": 72, "speed_km_per_s": 5.4, "lifetime_ps": 3.6, "percent_of_heat": 4.2}, {"branch": 1, "at": "q = (1/5, 1/3, 0)", "equivalent_wavevectors": 4, "frequency_cm-1": 45, "speed_km_per_s": 3.4, "lifetime_ps": 6.0, "percent_of_heat": 4.2}, {"branch": 2, "at": "q = (0, 0, 1/7)", "equivalent_wavevectors": 2, "frequency_cm-1": 34, "speed_km_per_s": 3.7, "lifetime_ps": 9.2, "percent_of_heat": 3.4}, {"branch": 2, "at": "q = (0, 1/3, 0)", "equivalent_wavevectors": 2, "frequency_cm-1": 20, "speed_km_per_s": 3.0, "lifetime_ps": 20, "percent_of_heat": 3.3}, {"branch": 1, "at": "q = (0, 1/3, 1/7)", "equivalent_wavevectors": 4, "frequency_cm-1": 35, "speed_km_per_s": 3.2, "lifetime_ps": 6.9, "percent_of_heat": 3.2}, {"branch": 2, "at": "q = (0, 1/3, 1/7)", "equivalent_wavevectors": 4, "frequency_cm-1": 39, "speed_km_per_s": 3.5, "lifetime_ps": 5.7, "percent_of_heat": 3.1}], "heat_capacity_weighted_anharmonic_linewidth_percent_of_frequency": 6.6, "cubic_forces_at_classical_thermal_displacements_percent_of_harmonic": 20, "four_phonon_percent_of_heat_carrying_phonons_scattering": 21, "tunnelling_percent_of_conductivity": 43}, "structure": {"cell": {"a": 5.633, "b": 17.103, "c": 5.382}, "sites": [["Y", "4c", 0.2382, 0.25, 0.041], ["Y", "8d", 0.1759, 0.0973, 0.4626], ["O", "8d", 0.0365, 0.6682, 0.7962], ["F", "4c", 0.1156, 0.25, 0.6363], ["F", "8d", 0.112, 0.5132, 0.7168], ["F", "8d", 0.1638, 0.6264, 0.3278]], "relaxed_in": "r²SCAN", "starting_structure": "a guess, made by putting other elements into another crystal's structure, and relaxing or resizing it with learned potentials"}, "ground_state": {"method": "r²SCAN", "program": "dft", "energy_above_hull_meV_per_atom": 0, "magnetic_order": "none"}, "notes_on_the_results": {"notes": ["The conductivity would be 20% higher without four-phonon scattering, and unchanged in the relaxation-time approximation.", "Our own correction for the longest sound waves, which phono3py's mesh samples poorly, gives 11% of the conductivity.", "The grains' walls are taken to scatter every phonon. The conductivity in grains includes 0.75 W/(m K) of tunnelling, which was calculated again with the walls' scattering added to the modes' widths. The values by axis within one grain include tunnelling.", "Tunnelling isn't calculated again for the mean values without four-phonon scattering and with one isotope of each element, but is held at 0.75 W/(m K).", "By the fitted force constants, the lowest optical mode at Γ is 48 cm⁻¹, with 63% of its kinetic energy on Y (62% on Y2) and 35% on F (19% on F2); and the lowest mode of the waves that double the cell, at q = (0, 1/2, 0), is 26 cm⁻¹, moving the atoms mostly along c, with 67% of its kinetic energy on Y (48% on Y2 and 19% on Y1) and 27% on F (11% on F2). Under 40 cm⁻¹ the fit can be off by tens of cm⁻¹, and can hide a weak instability. A mode can be low because its atoms are heavy, so these shares needn't show which atom is held most loosely.", "At 600 K its phonons are strongly damped. Heat then also shifts their frequencies, which is left out, and can change the value by a third or more.", "A separate calculation of its harmonic spectrum, by frozen waves, found no imaginary mode at its own wavevectors."]}, "run_times": {"this_property": ["Drawing of randomly displaced supercells: 3 s on 4 vCPUs (AMD EPYC).", "r²SCAN single point, 40 runs: from 11 s (120 atoms, 2 k-points) to 48 s (200 atoms, 3 k-points) on 16 vCPUs, summing to 16 min.", "r²SCAN DFPT permittivity and Born charges with their ground state (40 atoms, 18 k-points, further k-points of its own for the field's response): 24 s on 16 vCPUs (AMD EPYC).", "phono3py and FourPhonon, phonon Boltzmann transport with three-phonon scattering and randomly sampled four-phonon processes, after a fit of force constants to given forces (40 atoms, 105 three-phonon q-points): 11 min on 16 vCPUs (AMD EPYC).", "Together these used 7.1 vCPU-hours."]}}